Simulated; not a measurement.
{"formula": "Co4Ni3Pt", "space_group": "Pmma", "property": "relaxed structure and formation energy", "method": {"name": "r²SCAN", "program": "dft", "known_error": "On magnetic metals in our tests, it missed measured formation enthalpies by 0.08 eV per atom and volumes by 2% on average. Its competing phases and elements may have used any of our builds. Put on one zero, their energies agreed within 0.13 meV per atom in nine of ten, but about one magnetic run in fifty ended in another state."}, "notes": ["A learned potential took the relaxation's first steps, and DFT finished it. No distortion of lower symmetry was looked for, except any that an order of spins or orbitals brings, so the crystal may be unstable against one.", "The values with spin–orbit coupling rest on a further run, with no atom moved and the spins started along c. All the others leave it out.", "The hull is built from a list of measured and predicted phases of these elements, in the same method. Most of those were relaxed by a learned potential and then loosely by DFT, which in a few left the potential's cell as it was.", "In our tests the cohesive energies of 22 transition metals missed by 0.4 eV per atom on average, and a compound carries its elements' errors in proportion.", "The states at the Fermi level are averaged over about 0.1 eV.", "A label such as Co1 counts that element's sites, in the structure's order.", "The formation energy is relative to ferromagnetic fcc Co (lower in r²SCAN than its usual form), ferromagnetic fcc Ni and fcc Pt.", "Our list of phases has no other structure of this formula, so none was compared.", "r²SCAN puts the magnetic metals Cr, Fe and Co too low in energy beside many of their compounds, so one that has been made can seem unstable, most of all where that element is among its competing phases. In our tests, the formation energies of CoSb, Co₂P, Zr₂Co, HfCo₂, FeGe, FeSi and Cr₃Si lay about 0.1 to 0.2 eV per atom above measured ones, but those of Pt's alloys with Cr or Fe (CrPt₃, FePt, FePt₃ and Fe₃Pt) lay about as far below.", "r²SCAN can give a metal moments that are too large, or that the real one lacks, and can choose the wrong order."], "values": {"formation_energy_eV_per_atom": -0.043, "energy_above_hull_meV_per_atom": 27, "cohesive_energy_eV_per_atom": 4.86, "band_gap_eV": 0.0, "states_at_fermi_level_per_eV_per_atom": 0.63, "unenhanced_sommerfeld_coefficient_mJ_per_K2_per_mol_of_atoms": 1.47, "density_g_per_cm3": 11.08, "volume_Å3_per_atom": 11.37, "magnetic_order": "ferromagnetic", "kind_of_order_is_decided_in_this_method": true, "net_moment_μB_per_formula_unit": 10.35, "formation_energy_with_spin_orbit_eV_per_atom": -0.042, "band_gap_with_spin_orbit_eV": 0.0, "states_at_fermi_level_with_spin_orbit_per_eV_per_atom": 0.65, "dimensions_of_bonding": 3, "is_polar": false, "nearest_neighbours_Å": {"Co–Co": 2.4, "Ni–Ni": 2.48, "Co–Ni": 2.49, "Ni–Pt": 2.5}, "neighbours": {"Co1": "4 Co (1 at 2.40, 2 at 2.47 and 1 at 2.60 Å), 6 Ni (2 at 2.51, 2 at 2.52 and 2 at 2.54 Å) and 2 Pt at 2.57 Å [cuboctahedron]", "Co2": "4 Co (1 at 2.40, 2 at 2.47 and 1 at 2.60 Å), 6 Ni at 2.49 to 2.66 Å and 2 Pt at 2.57 Å [anticuboctahedron]", "Ni1": "2 Ni at 2.48 Å, 2 Pt at 2.50 Å and 8 Co at 2.52 Å [cuboctahedron]", "Ni2": "4 Ni (2 at 2.48 and 2 at 2.50 Å) and 8 Co (6 at 2.51 and 2 at 2.53 Å) [anticuboctahedron]", "Ni3": "8 Co (2 at 2.49, 4 at 2.54 and 2 at 2.66 Å), 2 Ni at 2.50 Å and 2 Pt at 2.53 Å [anticuboctahedron]", "Pt": "4 Ni (2 at 2.50 and 2 at 2.53 Å) and 8 Co at 2.57 Å [cuboctahedron]"}, "lowest_mixture_of_other_formulas": [{"formula": "CoNi", "space_group": "Pmma", "share_of_atoms": 0.5, "formation_energy_eV_per_atom": -0.024, "structure_is_from": "our own calculations"}, {"formula": "Co2NiPt", "space_group": "Cmcm", "share_of_atoms": 0.5, "formation_energy_eV_per_atom": -0.117, "structure_is_from": "our own calculations"}], "energy_above_that_mixture_meV_per_atom": 27}, "structure": {"cell": {"a": 8.193, "b": 4.999, "c": 4.441}, "sites": [["Co", "4g", 0, 0.24, 0], ["Co", "4k", 0.25, 0.2402, 0.3111], ["Ni", "2c", 0, 0, 0.5], ["Ni", "2e", 0.25, 0, 0.8136], ["Ni", "2f", 0.25, 0.5, 0.8333], ["Pt", "2d", 0, 0.5, 0.5]], "relaxed_in": "r²SCAN", "before_relaxation": {"source": "a calculated one from the Alexandria database", "space_group": "Pmma", "cell": {"a": 8.267, "b": 5.057, "c": 4.444}, "sites": [["Co", "4g", 0, 0.2378, 0], ["Co", "4k", 0.25, 0.2391, 0.3191], ["Ni", "2c", 0, 0, 0.5], ["Ni", "2e", 0.25, 0, 0.8234], ["Ni", "2f", 0.25, 0.5, 0.8395], ["Pt", "2d", 0, 0.5, 0.5]]}}, "run_times": {"relaxation_and_ground_state": ["The learned potential PET-OMat, first guess at the structure, which DFT may not use (16 atoms): 6 s on 4 vCPUs (AMD EPYC).", "r²SCAN single point, 2 runs (16 atoms): 35 s (252 k-points, light settings) and 36 s (48 k-points, spin-polarised) on 4 vCPUs (Intel Xeon).", "r²SCAN single point, 45 runs (spin-polarised): from 16 s to 5.2 min (both of those: 16 atoms, 252 k-points, light settings) on 16 vCPUs (Intel Xeon), summing to 47 min.", "r²SCAN relaxation, 4 runs (spin-polarised): from 31 s (16 atoms, 216 k-points, 5 steps) to 1.8 min (32 atoms, 108 k-points, 5 steps) on 16 vCPUs (Intel Xeon), summing to 4.6 min.", "r²SCAN single point, with its SCF unconverged (32 atoms, 128 k-points, spin-polarised, light settings): 14 min on 16 vCPUs (Intel Xeon).", "r²SCAN single point (32 atoms, 128 k-points, spin-polarised, light settings): 23 min on 32 vCPUs (Intel Xeon).", "r²SCAN single point with band energies (16 atoms, 480 k-points, bands at 240 k-points, spin-polarised): 95 s on 16 vCPUs (Intel Xeon).", "r²SCAN single point with density of states (16 atoms, 108 k-points, 864-point k-mesh for the density of states, spin-polarised): 33 s on 16 vCPUs (Intel Xeon).", "r²SCAN+SOC single point with density of states (16 atoms, 108 k-points, 864-point k-mesh for the density of states): 2.8 min on 16 vCPUs (Intel Xeon).", "Together these used 31 vCPU-hours."]}}